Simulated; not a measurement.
{"formula": "LiAlO2", "space_group": "R-3m", "property": "electric field gradients and quadrupole couplings", "method": {"name": "r²SCAN", "program": "dft", "known_error": "In our tests on 74 crystals, 83 quadrupole couplings of various elements lay typically 10% from the measured ones, and within 25% four times in five, though small ones can be far off."}, "notes": ["The gradients are for atoms at rest. Vzz is the tensor's principal value of largest size. A coupling is the size of eQVzz/h, for the isotope's tabulated quadrupole moment Q (Stone, IAEA, INDC(NDS)-0833, 2021).", "The remaining notes are on the crystal's structure and ground state.", "The measured crystal that matches it was made under high pressure, and may be only metastable at normal pressure.", "The gap in r²SCAN is typically 20 to 30% too narrow, by our tests."], "values": {"sites": {"Li": {"Vzz_1e21_V_per_m2": 0.013, "asymmetry": 0.0, "isotope": "7Li", "quadrupole_coupling_size_MHz": 0.012, "highest_NQR_line_MHz": 0.006}, "Al": {"Vzz_1e21_V_per_m2": 0.6, "asymmetry": 0.0, "Vzz_axis": "along c", "isotope": "27Al", "quadrupole_coupling_size_MHz": 2.12, "highest_NQR_line_MHz": 0.636}, "O": {"Vzz_1e21_V_per_m2": -1.29, "asymmetry": 0.0, "isotope": "17O", "quadrupole_coupling_size_MHz": 0.8, "highest_NQR_line_MHz": 0.24}}}, "measured": ["Measured on LiAlO2 (P41212): field gradient asymmetry 0.69 (for Li, by nuclear magnetic resonance, on a single crystal).", "Measured on LiAlO2 (P41212): field gradient asymmetry 0.656 (for Al, by nuclear magnetic resonance, on a single crystal).", "Measured on LiAlO2 (P41212): quadrupole coupling 0.115 MHz (for Li, for ⁷Li, by nuclear magnetic resonance, on a single crystal).", "Measured on LiAlO2 (P41212): quadrupole coupling 3.33 MHz (for Al, for ²⁷Al, by nuclear magnetic resonance, on a single crystal)."], "structure": {"cell": {"a": 2.797, "c": 14.162}, "sites": [["Li", "3a", 0, 0, 0], ["Al", "3b", 0, 0, 0.5], ["O", "6c", 0, 0, 0.2385]], "relaxed_in": "r²SCAN", "starting_structure": "a measured one from the Crystallography Open Database"}, "ground_state": {"method": "r²SCAN", "program": "dft", "energy_above_hull_meV_per_atom": 0, "magnetic_order": "none"}, "notes_on_the_results": {"notes": ["By Löwdin's projections, Al's p orbital along the axis of Vzz holds 0.46 electrons, and the two across it 0.43 each on average. These counts move charge from anions to cations, so they compare only between sites with like neighbours, and to about 0.03 electron. In our tests an imbalance of under 0.2 electron followed the gradient poorly."]}, "run_times": {"this_property": ["r²SCAN single point with electric field gradients (4 atoms, 1,323 k-points): 3 s on 4 vCPUs (AMD EPYC).", "r²SCAN single point (4 atoms, 1,323 k-points): 3 s on 4 vCPUs (AMD EPYC).", "Together these used 24 vCPU-seconds."]}}